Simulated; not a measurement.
{"material": "amorphous SiO₂/largely crystalline HfO₂ with an oxide layer of 50% Na and 50% Tc, at 10.9×10¹⁴ cations/cm²", "family": "thinner and thicker dipole layers between amorphous silica and largely crystalline hafnia", "design": {"dopant": "Na", "codopant": "Tc", "share": 50, "cations": 12}, "added_cations_1e14_per_cm2": {"Na": 5.44, "Tc": 5.44}, "method": "Learned potentials made this structure. NEP89 quenched the two films, and PET-MAD relaxed them, and then, with every mass set to 25 u, melted the middle of the stack at 5000 K, held it at 3200 K for 4.5 ps, cooled it to 1400 K in 9 ps and then to 100 K, and relaxed it. r²SCAN at 500 eV (PAW, Γ point, dipole correction) then relaxed it for up to 12 steps, towards 0.12 eV/Å. Atoms tagged 0 stayed where the potentials put them, and those tagged 2 moved as one body. The undoped stacks' and crystalline oxides' values were calculated beforehand in the DFT code, with the same PAW files. A threshold shift is the vacuum step of a blank, which is the same stack with a layer of HfO₂, less this stack's. In trials with Tc alone, at eight cations a cell, no chain of bonds joined the silica to the hafnia in 8 of 11 cells. The shift of such a cell is that of two separate faces with the oxide between them, and not of a bonded gate stack. The blank's layer has as many cations as this one. What HSE06 adds to the blank is taken from a blank with eight. No cell was tested for whether bonds still join the silica to the hafnia.", "check_against_measurements": "At this dose the method failed its check. With La, Al and Y, mean shifts from the blank were 0.37 V off, where predicting no shift gives 0.29, though the three came out in the measured order. From the stack with no layer, which wasn't the check's zero, they were 0.20 V off. The measured values were interpolated or scaled from other doses, and the other elements and quantities are unchecked at this one. No measured shift was compared for Na. No measured shift was compared for Tc.", "limits": "There is no silicon channel, gate metal or fixed charge, and the layer was put at the interface by hand. The potentials have no explicit long-range electrostatics. PET-MAD's energies favour large dipoles more than r²SCAN's do, so it probably exaggerates differences between layers. The slab's free faces can set its gap. The melt's height is fixed by an assumed volume for each oxide, which the added thickness mostly repeats.", "note": "This is one small glass. Its step scatters from glass to glass by 0.6 to 1.2 V, depending on the layer, so only the mean of many is a prediction. A state's shares are as the DFT code divides it among the atoms, and another division would give other shares.", "zero_of_the_shifts": "The blank only adds HfO₂ to HfO₂, which should shift nothing, yet its vacuum step lies 0.41 ± 0.05 V from that of the stack with no layer, for an unknown cause. So the zero of these shifts is unsure by about that much, and those from the blank were mostly more negative than the measured ones.", "r2SCAN": {"vacuum_step_hafnia_less_silica_eV": -1.06, "slab_gap_eV": 0.986, "highest_filled_state_shares": {"O": 0.93, "Si": 0.06, "Hf": 0.0, "Tc": 0.0, "Na": 0.01}, "lowest_empty_state_shares": {"O": 0.47, "Si": 0.0, "Hf": 0.02, "Tc": 0.5, "Na": 0.01}, "threshold_shift_V": -1.731, "largest_force_left_eV_per_angstrom": 0.358, "dopants": {"Na": {"effective_coordination_number": 4.05, "oxygen_bond_angstrom": 2.363, "share_of_its_oxygens_on_Si": 0.4, "share_of_its_oxygens_on_Hf": 0.32}, "Tc": {"effective_coordination_number": 3.96, "oxygen_bond_angstrom": 1.722, "share_of_its_oxygens_on_Si": 0.04, "share_of_its_oxygens_on_Hf": 0.36}}, "Si_O_Si_bridges": 46, "oxygens_on_one_Si": 4, "O_O_bonds": 0}, "structure_from_the_learned_potentials": {"cell_angstrom": [10.5, 10.5, 32.0], "elements": "O O O O O O Si O O O O Si O Si O O O O O O Si Si O O O Si O O Si Si O O Si O O O Si Si O O O Si O Si O Si O O O O O Si Si Si O O Si Si O Si O Si O Si O O O Si O O O Si O Hf Hf O O Hf O Hf Hf O O Hf O O Hf O O O O O Hf Hf Hf O O O O O O Hf O Hf O O O Hf O Hf O Hf Hf Hf O O Hf O O O O O O Hf O O O O O O O O Hf O O O Hf Hf O O Hf Hf O O Tc O O O O O O O O Na O O O O Na O O O Tc Tc O O Na Tc O Na O O Na O Tc O O Na Tc O", "tags": "011100101001001010101011100101000010110010110100011001110010010011011101122211221122222221111111222122221222111221111121211112221121122121222111111111111111111111111111111111111111", "positions_angstrom": [[5.513, 0.102, 5.464], [9.685, 0.712, 9.835], [7.312, 3.284, 14.195], [6.418, 5.043, 12.31], [1.048, 9.253, 6.228], [4.401, 6.578, 8.353], [4.34, 3.52, 9.589], [0.268, 1.223, 5.423], [5.462, 0.559, 12.297], [9.171, 1.807, 7.409], [7.974, 6.078, 5.295], [4.363, 1.764, 12.182], [6.774, 4.021, 6.274], [9.333, 6.546, 8.037], [7.02, 2.494, 11.624], [2.059, 8.61, 8.542], [8.168, 0.212, 11.951], [5.366, 3.629, 8.355], [9.573, 6.684, 9.608], [2.837, 3.448, 8.915], [5.102, 7.672, 9.321], [8.251, 4.642, 6.074], [4.657, 4.809, 10.526], [8.955, 0.293, 15.081], [7.327, 4.837, 9.756], [6.03, 10.327, 8.478], [4.247, 4.987, 6.31], [6.527, 0.334, 9.921], [10.263, 1.562, 8.562], [2.4, 8.601, 10.097], [8.074, 7.434, 7.482], [4.642, 2.486, 6.056], [9.298, 1.867, 5.789], [9.106, 3.44, 5.352], [0.249, 0.46, 12.289], [2.879, 0.58, 5.963], [6.789, 0.883, 11.422], [10.329, 7.324, 10.871], [4.71, 0.629, 7.938], [7.489, 8.835, 5.368], [4.863, 3.052, 13.043], [4.408, 0.924, 6.348], [9.718, 8.804, 11.098], [1.737, 0.772, 11.695], [7.22, 0.104, 7.425], [0.348, 4.781, 12.184], [5.75, 8.758, 8.241], [9.016, 5.047, 7.463], [2.831, 7.26, 6.407], [2.934, 1.184, 12.71], [2.114, 9.995, 10.818], [1.318, 0.357, 6.344], [1.547, 7.996, 7.134], [1.531, 3.361, 9.883], [6.079, 7.034, 10.427], [1.447, 7.475, 10.76], [7.268, 7.373, 6.049], [4.265, 6.544, 6.731], [9.438, 8.558, 16.62], [5.257, 3.793, 6.742], [1.049, 0.831, 7.881], [6.498, 3.509, 12.892], [5.643, 7.14, 6.088], [7.098, 10.354, 5.813], [4.362, 2.218, 10.601], [3.972, 8.357, 10.265], [0.276, 7.023, 7.417], [9.595, 10.394, 11.263], [1.256, 5.108, 13.583], [0.166, 3.088, 9.035], [8.124, 0.929, 5.151], [6.249, 5.413, 10.69], [7.742, 2.401, 20.251], [0.427, 1.823, 26.418], [0.428, 7.078, 26.416], [5.68, 2.976, 26.84], [4.448, 10.236, 16.392], [5.838, 3.404, 20.53], [9.182, 8.227, 26.841], [9.179, 9.663, 25.312], [0.501, 0.546, 22.71], [9.916, 2.042, 22.032], [2.173, 8.225, 26.842], [7.427, 7.079, 26.421], [7.427, 0.574, 24.832], [3.927, 0.573, 24.83], [2.178, 4.412, 25.32], [5.678, 8.227, 26.849], [9.178, 5.785, 26.79], [8.475, 2.341, 17.473], [4.081, 4.786, 20.867], [5.679, 5.105, 23.183], [5.663, 8.965, 21.303], [2.285, 8.59, 21.366], [7.057, 0.811, 19.151], [9.471, 7.053, 22.392], [7.431, 3.3, 25.025], [3.928, 5.825, 24.834], [0.431, 5.816, 24.837], [7.412, 4.722, 21.228], [0.429, 3.29, 25.027], [3.927, 7.076, 26.421], [5.675, 0.536, 26.786], [2.177, 9.66, 25.311], [2.148, 1.617, 22.251], [0.428, 8.54, 25.018], [2.18, 5.783, 26.791], [5.679, 4.416, 25.315], [7.111, 7.814, 22.187], [3.909, 0.782, 22.695], [4.891, 3.497, 16.528], [5.677, 9.664, 25.317], [9.182, 4.414, 25.318], [7.55, 5.96, 22.784], [7.375, 9.993, 20.687], [9.181, 4.582, 23.126], [4.202, 6.379, 19.545], [5.448, 9.838, 23.094], [2.176, 2.972, 26.848], [3.679, 5.543, 15.188], [3.928, 3.298, 25.03], [2.209, 4.562, 23.171], [8.616, 4.978, 18.907], [3.806, 5.752, 22.722], [5.035, 2.229, 21.904], [9.177, 0.533, 26.785], [3.929, 8.547, 25.032], [0.427, 0.566, 24.833], [5.544, 2.086, 19.09], [4.19, 7.772, 17.729], [7.427, 5.826, 24.837], [2.202, 9.765, 23.211], [8.921, 8.802, 21.542], [9.178, 2.975, 26.845], [5.676, 5.785, 26.789], [2.017, 7.053, 22.631], [7.428, 1.83, 26.414], [0.489, 5.748, 22.727], [7.427, 8.547, 25.03], [2.176, 0.531, 26.783], [3.927, 1.826, 26.416], [9.215, 3.584, 21.114], [9.296, 5.917, 14.898], [9.27, 9.841, 23.162], [7.459, 6.291, 18.897], [0.305, 4.853, 20.965], [2.627, 9.995, 18.426], [6.001, 7.371, 19.737], [5.966, 5.072, 18.981], [7.314, 10.343, 17.331], [1.625, 2.011, 10.719], [9.94, 3.532, 12.28], [7.362, 6.768, 17.292], [0.724, 6.026, 18.84], [2.19, 3.401, 16.09], [3.784, 9.944, 21.115], [7.182, 8.683, 15.017], [1.431, 4.615, 10.922], [3.763, 5.171, 12.788], [4.305, 7.377, 21.572], [0.548, 1.316, 17.024], [8.516, 7.468, 19.726], [8.223, 9.562, 16.0], [9.918, 1.723, 18.189], [5.378, 9.892, 19.095], [0.673, 7.851, 14.34], [7.153, 3.89, 16.258], [3.476, 4.423, 16.464], [0.424, 9.474, 21.187], [9.186, 2.087, 13.729], [2.41, 7.305, 19.809], [0.065, 2.867, 19.335], [8.738, 3.447, 10.362], [1.059, 6.055, 16.39], [4.142, 9.507, 17.866], [10.098, 6.241, 12.045], [3.226, 5.148, 18.082], [2.131, 3.358, 20.947], [0.438, 6.257, 14.812], [9.372, 0.326, 19.043]]}, "structure_after_r2SCAN": {"cell_angstrom": [10.5, 10.5, 32.0], "elements": "O O O O O O Si O O O O Si O Si O O O O O O Si Si O O O Si O O Si Si O O Si O O O Si Si O O O Si O Si O Si O O O O O Si Si Si O O Si Si O Si O Si O Si O O O Si O O O Si O Hf Hf O O Hf O Hf Hf O O Hf O O Hf O O O O O Hf Hf Hf O O O O O O Hf O Hf O O O Hf O Hf O Hf Hf Hf O O Hf O O O O O O Hf O O O O O O O O Hf O O O Hf Hf O O Hf Hf O O Tc O O O O O O O O Na O O O O Na O O O Tc Tc O O Na Tc O Na O O Na O Tc O O Na Tc O", "tags": "011100101001001010101011100101000010110010110100011001110010010011011101122211221122222221111111222122221222111221111121211112221121122121222111111111111111111111111111111111111111", "positions_angstrom": [[5.513, 0.102, 5.464], [9.692, 0.739, 9.844], [7.383, 3.245, 14.125], [6.462, 5.037, 12.269], [1.048, 9.253, 6.228], [4.401, 6.578, 8.353], [4.342, 3.506, 9.586], [0.268, 1.223, 5.423], [5.507, 0.566, 12.295], [9.171, 1.807, 7.409], [7.974, 6.078, 5.295], [4.399, 1.757, 12.176], [6.774, 4.021, 6.274], [9.333, 6.546, 8.037], [7.018, 2.513, 11.542], [2.059, 8.61, 8.542], [8.196, 0.262, 11.97], [5.366, 3.629, 8.355], [9.608, 6.706, 9.608], [2.837, 3.448, 8.915], [5.092, 7.681, 9.32], [8.251, 4.642, 6.074], [4.676, 4.796, 10.517], [9.423, 0.104, 14.907], [7.344, 4.894, 9.697], [6.03, 10.327, 8.478], [4.247, 4.987, 6.31], [6.548, 0.318, 9.918], [10.263, 1.562, 8.562], [2.409, 8.684, 10.088], [8.074, 7.434, 7.482], [4.642, 2.486, 6.056], [9.298, 1.867, 5.789], [9.106, 3.44, 5.352], [0.305, 0.451, 12.266], [2.879, 0.58, 5.963], [6.819, 0.894, 11.406], [10.329, 7.388, 10.871], [4.71, 0.629, 7.938], [7.489, 8.835, 5.368], [4.91, 3.052, 13.016], [4.408, 0.924, 6.348], [9.666, 8.842, 11.078], [1.776, 0.831, 11.674], [7.22, 0.104, 7.425], [0.355, 4.848, 12.113], [5.75, 8.758, 8.241], [9.016, 5.047, 7.463], [2.831, 7.26, 6.407], [2.982, 1.155, 12.707], [2.161, 10.15, 10.67], [1.318, 0.357, 6.344], [1.547, 7.996, 7.134], [1.522, 3.413, 9.868], [6.054, 7.039, 10.436], [1.442, 7.616, 10.821], [7.268, 7.373, 6.049], [4.265, 6.544, 6.731], [9.43, 8.415, 16.584], [5.257, 3.793, 6.742], [1.049, 0.831, 7.881], [6.546, 3.5, 12.843], [5.643, 7.14, 6.088], [7.098, 10.354, 5.813], [4.36, 2.204, 10.592], [3.972, 8.392, 10.26], [0.276, 7.023, 7.417], [9.611, 10.429, 11.274], [1.36, 5.138, 13.464], [0.177, 3.08, 9.022], [8.124, 0.929, 5.151], [6.265, 5.42, 10.657], [8.032, 2.061, 19.906], [0.735, 1.44, 26.124], [0.736, 6.695, 26.123], [5.988, 2.593, 26.546], [4.703, 9.686, 15.999], [6.124, 3.036, 20.269], [9.489, 7.845, 26.547], [9.486, 9.28, 25.019], [0.812, 0.171, 22.404], [10.258, 1.661, 21.648], [2.48, 7.842, 26.549], [7.735, 6.696, 26.128], [7.735, 0.191, 24.538], [4.234, 0.191, 24.536], [2.485, 4.029, 25.026], [5.986, 7.844, 26.555], [9.486, 5.402, 26.496], [9.549, 2.528, 16.548], [4.389, 4.397, 20.595], [5.992, 4.707, 22.879], [5.983, 8.565, 21.034], [2.609, 8.226, 21.069], [7.325, 0.448, 18.873], [9.776, 6.683, 22.158], [7.739, 2.917, 24.731], [4.235, 5.442, 24.541], [0.738, 5.434, 24.543], [7.721, 4.418, 20.877], [0.737, 2.908, 24.734], [4.235, 6.693, 26.127], [5.982, 0.153, 26.493], [2.484, 9.278, 25.018], [2.47, 1.247, 21.996], [0.735, 8.158, 24.724], [2.488, 5.4, 26.497], [5.987, 4.033, 25.022], [7.423, 7.438, 21.928], [4.223, 0.398, 22.407], [5.123, 3.117, 16.247], [5.985, 9.281, 25.024], [9.489, 4.031, 25.025], [7.867, 5.578, 22.496], [7.695, 9.589, 20.358], [9.479, 4.182, 22.809], [4.518, 5.981, 19.265], [5.761, 9.444, 22.807], [2.483, 2.59, 26.554], [3.998, 5.343, 15.088], [4.236, 2.916, 24.737], [2.509, 4.187, 22.877], [8.902, 4.527, 18.594], [4.111, 5.364, 22.435], [5.367, 1.85, 21.662], [9.484, 0.15, 26.491], [4.236, 8.164, 24.738], [0.735, 0.184, 24.54], [5.797, 1.696, 18.871], [4.554, 7.265, 17.43], [7.734, 5.443, 24.543], [2.509, 9.375, 22.899], [9.238, 8.407, 21.281], [9.486, 2.592, 26.551], [5.984, 5.402, 26.496], [2.309, 6.664, 22.297], [7.736, 1.447, 26.12], [0.79, 5.36, 22.441], [7.734, 8.164, 24.737], [2.484, 0.148, 26.49], [4.234, 1.443, 26.122], [9.521, 3.218, 20.767], [9.45, 5.853, 14.876], [9.58, 9.479, 22.866], [7.775, 5.861, 18.674], [0.588, 4.519, 20.65], [2.942, 9.455, 18.087], [6.323, 6.958, 19.484], [6.251, 4.661, 18.666], [7.391, 10.42, 16.856], [1.623, 2.174, 10.856], [9.94, 3.608, 12.252], [7.657, 6.39, 17.09], [0.978, 5.71, 18.647], [2.408, 3.171, 15.736], [4.123, 9.573, 20.805], [7.498, 8.634, 14.643], [1.367, 4.738, 10.801], [3.913, 5.246, 12.747], [4.604, 6.996, 21.297], [1.31, 0.931, 16.891], [8.865, 7.018, 19.485], [8.439, 9.489, 15.738], [10.47, 1.58, 17.645], [5.686, 9.47, 18.698], [0.81, 7.841, 14.378], [7.418, 3.811, 16.217], [3.738, 4.086, 16.216], [0.727, 9.096, 20.875], [9.337, 2.185, 13.849], [2.747, 6.936, 19.51], [0.442, 2.551, 19.008], [8.739, 3.49, 10.33], [1.299, 5.892, 16.267], [4.454, 9.006, 17.504], [10.121, 6.321, 12.069], [3.471, 4.716, 17.865], [2.413, 2.976, 20.645], [0.581, 6.222, 14.761], [9.472, 0.309, 18.31]]}, "run_times": ["melt and quench of 2 cells with the learned potential PET-MAD, 64 runs (180 atoms): 3,535 to 6,091 s each on 4 vCPUs (AMD EPYC).", "r²SCAN relaxation, 128 runs (180 atoms): 208 to 1,401 s each on 16 vCPUs (AMD EPYC, Intel Xeon).", "HSE06 single point (180 atoms): 2,008 s on 16 vCPUs (AMD EPYC)."]}